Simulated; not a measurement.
{"material": "amorphous Ge₄₆In₁₆Se₃₈", "nominal_atomic_percent": {"Ge": 46.0, "In": 16.0, "Se": 38.0}, "how_its_cells_were_made": "A learned potential (a NEP) cooled 6 melts of about 100 atoms (starting temperature 1200 K) at 0.7 K/ps, under 0.3 GPa, and another, PET-MAD, annealed them. VASP, in r²SCAN+rVV10 without spin, then relaxed each glass's atoms and volume at 0 K. The melts were cooled under a load, which was chosen to bring six trial glasses near their measured densities. So fast a quench leaves more disorder than a real glass has, and the composition may really crystallise or unmix.", "cell": "Number 4 of 6. One cell's values scatter about the glass's.", "atoms_in_the_cell": {"Ge": 46, "In": 16, "Se": 38}, "structure": {"method": "A learned potential's quench, last relaxed in r²SCAN+rVV10 by our DFT code.", "cubic_cell_side_angstrom": 13.637, "positions_angstrom": {"Ge": [[13.42, 9.21, 2.95], [10.27, 10.93, 2.62], [5.82, 8.33, 4.44], [1.17, 5.01, 6.09], [8.5, 1.96, 13.35], [4.86, 2.38, 6.37], [9.56, 8.67, 3.43], [7.09, 1.2, 6.17], [0.63, 7.4, 6.35], [12.51, 11.57, 3.29], [4.0, 8.08, 6.11], [7.89, 13.46, 0.9], [8.27, 5.33, 2.0], [13.15, 8.04, 0.73], [3.88, 2.61, 4.01], [12.36, 5.2, 3.31], [2.11, 2.08, 11.94], [12.91, 3.67, 5.21], [0.71, 9.75, 13.0], [5.28, 12.06, 3.3], [8.0, 8.78, 5.36], [7.16, 12.62, 4.98], [3.7, 8.42, 1.47], [7.24, 9.46, 0.78], [5.5, 9.72, 2.53], [6.9, 3.27, 1.27], [11.19, 3.2, 6.98], [1.59, 8.67, 4.5], [13.17, 6.79, 9.87], [11.76, 7.66, 3.94], [5.04, 5.36, 12.43], [8.49, 11.39, 13.37], [12.92, 11.97, 12.78], [3.95, 3.85, 10.69], [7.84, 10.84, 6.73], [2.23, 8.44, 11.37], [6.89, 4.9, 5.31], [8.91, 7.67, 1.25], [11.22, 7.72, 11.22], [7.97, 2.07, 10.47], [10.8, 10.88, 0.14], [4.1, 7.66, 12.85], [9.3, 2.41, 5.49], [10.89, 8.48, 13.57], [5.53, 6.73, 7.49], [8.82, 12.85, 3.16]], "In": [[1.16, 1.55, 7.64], [12.46, 9.94, 7.84], [5.17, 4.2, 8.32], [2.37, 11.02, 5.45], [1.82, 1.48, 1.94], [5.0, 0.22, 9.44], [12.53, 13.23, 5.4], [11.07, 1.63, 0.74], [2.46, 6.7, 3.01], [12.14, 4.36, 9.34], [12.62, 1.93, 10.63], [6.36, 10.33, 9.12], [7.93, 6.31, 10.19], [4.19, 11.67, 12.94], [13.04, 5.43, 13.45], [10.18, 12.08, 9.81]], "Se": [[5.81, 9.35, 12.48], [12.11, 10.45, 10.39], [2.41, 10.42, 1.04], [5.46, 1.91, 11.35], [6.12, 6.21, 3.29], [5.68, 7.78, 9.64], [0.86, 4.8, 2.16], [10.21, 11.51, 7.19], [3.67, 0.44, 7.23], [11.83, 7.59, 6.41], [7.96, 6.82, 6.79], [11.92, 1.0, 7.62], [2.38, 13.63, 13.23], [13.03, 13.19, 1.56], [3.1, 12.9, 3.79], [4.55, 10.42, 6.79], [7.9, 4.05, 8.84], [1.26, 6.11, 11.47], [10.96, 4.47, 1.5], [5.47, 13.32, 1.16], [10.38, 1.01, 3.79], [0.67, 1.68, 4.88], [1.03, 8.29, 8.56], [9.19, 4.64, 4.36], [4.16, 11.54, 10.24], [1.58, 4.11, 8.23], [7.84, 11.78, 11.01], [7.44, 5.53, 12.6], [9.55, 8.17, 9.59], [13.39, 2.64, 13.15], [10.55, 0.55, 11.29], [7.52, 0.3, 8.42], [0.54, 11.84, 7.15], [3.34, 5.09, 4.93], [6.34, 2.45, 3.44], [1.21, 0.57, 10.11], [10.85, 5.28, 11.65], [4.65, 4.02, 0.8]]}}, "density": {"method": "The volume that VASP's r²SCAN+rVV10 gave after the learned potential's quench.", "known_error": "It was about 4% under the measured density in 32 chalcogenide glasses and films.", "g_per_cm3": 5.36}, "thermal_conductivity": {"method": "Calculated by the harmonic theory of Allen and Feldman, in r²SCAN+rVV10 without spin, by our plane-wave PAW DFT code. That relaxed the cell's atoms again at its volume, to 0.003 eV/Å, and found its force constants by perturbation theory, at 300 eV and Γ. They were interpolated to 4×4×4 wavevectors. The long-ranged forces of the Born charges are left out in this cell, and the levels there are smeared by 0.05 eV. A mode's diffusivity sums its couplings to the others by the heat flux, and we gave that sum's delta function a Gaussian's standard deviation of 0.44 meV, which is four spacings of the lower half of the modes. The modes have Bose–Einstein statistics, and the structure is frozen at every temperature. Anharmonicity, the long free paths of sound waves, any electrons' heat and a film's interfaces are left out.", "known_error": "It usually reads low, and it failed its check on changes. For about 35 chalcogenide glasses and films at room temperature, it gave a median of about 0.75 of the measured value, and 0.6 to 1.15 for eight in ten. Most bulk selenides read about 0.7, as did Ge₂Sb₂Te₅, the best-measured film, while one laboratory's films and two Te-rich glasses mostly read high. It followed the changes among bulk Ge–Ga–Se glasses, but among like tellurides it did worse than assuming none. Other temperatures are unchecked, and many such glasses soften or crystallise below 600 K.", "at_300_k_w_per_m_k": 0.242, "along_x_y_and_z_at_300_k_w_per_m_k": [0.213, 0.25, 0.263], "by_temperature_w_per_m_k": {"100 K": 0.211, "150 K": 0.229, "200 K": 0.236, "250 K": 0.24, "300 K": 0.242, "400 K": 0.244, "500 K": 0.245, "600 K": 0.246}, "notes_on_the_results": {"cautions": ["Its response to a field was very uneven, or off by over 10% by the program's estimate, so it was run again without the field."]}}, "run_times": ["r²SCAN+rVV10 relaxation, perturbation theory with a field and Allen–Feldman sums in our DFT code (100 atoms): 814 s on 16 vCPUs (AMD EPYC).", "r²SCAN+rVV10 relaxation, perturbation theory and Allen–Feldman sums in our DFT code (100 atoms): 781 s on 16 vCPUs (AMD EPYC)."]}